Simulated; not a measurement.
{"formula": "CuS2O5", "space_group": "C2/c", "property": "relaxed structure and formation energy", "method": {"name": "r²SCAN+rVV10", "program": "dft", "known_error": "On crystals of molecules or chains in our tests, it missed measured formation enthalpies by 0.07 eV per atom and volumes by 3% on average. Its competing phases and elements may have used one too. Put on one zero, their energies agreed within 0.13 meV per atom in nine of ten, but about one magnetic run in fifty ended in another state."}, "notes": ["A learned potential took the relaxation's first steps, and DFT finished it. No distortion of lower symmetry was looked for, except any that an order of spins or orbitals brings, so the crystal may be unstable against one.", "The hull is built from a list of measured and predicted phases of these elements, in the same method. Most of those were relaxed by a learned potential and then loosely by DFT, which in a few left the potential's cell as it was.", "In our tests the cohesive energies of 22 transition metals missed by 0.4 eV per atom on average, and a compound carries its elements' errors in proportion.", "A label such as O1 counts that element's sites, in the structure's order.", "The formation energy is relative to fcc Cu, orthorhombic S₈ and O₂ molecules.", "Our list of phases has no other structure of this formula, so none was compared.", "r²SCAN binds monovalent Cu in oxides too weakly against divalent Cu and the metal, by about 0.1 eV for each Cu atom in our test against measurement. So it makes Cu₂O unstable against CuO and Cu, though the real one is stable.", "Its gap is called direct or indirect in the zone of the magnetic cell, which is twice as large as the crystal's primitive cell and folds its bands.", "Without a U, the gap in r²SCAN+rVV10 of a compound with moments on an open d shell can be several times too narrow.", "r²SCAN+rVV10 can choose the wrong magnetic order, or give one to a crystal that really has none."], "values": {"formation_energy_eV_per_atom": -1.051, "energy_above_hull_meV_per_atom": 101, "cohesive_energy_eV_per_atom": 4.12, "band_gap_eV": 1.32, "gap_is_direct": false, "least_direct_gap_eV": 1.35, "density_g_per_cm3": 3.2, "volume_Å3_per_atom": 13.45, "magnetic_order": "antiferromagnetic", "kind_of_order_is_decided_in_this_method": true, "net_moment_μB_per_formula_unit": 0.0, "dimensions_of_bonding": 1, "is_polar": false, "nearest_neighbours_Å": {"S–O": 1.49, "Cu–O": 1.93}, "neighbours": {"Cu": "6 O (4 at 1.93 and 2 at 2.74 Å) [CuO₄ square]", "S": "3 O (1 at 1.49, 1 at 1.50 and 1 at 1.72 Å, the nearest two 109° apart)", "O1": "2 S at 1.72 Å (121° apart) and 2 Cu at 2.74 Å", "O2": "1 S at 1.50 Å and 1 Cu at 1.93 Å (S–O–Cu 133°)", "O3": "1 S at 1.49 Å and 1 Cu at 1.93 Å (S–O–Cu 135°)"}, "lowest_mixture_of_other_formulas": [{"formula": "CuSO4", "space_group": "Pnma", "share_of_atoms": 0.5, "formation_energy_eV_per_atom": -1.265, "structure_is_from": "the Materials Project"}, {"formula": "CuS2O7", "space_group": "P-1", "share_of_atoms": 0.417, "formation_energy_eV_per_atom": -1.248, "structure_is_by_analogy": true}, {"formula": "S", "share_of_atoms": 0.083}], "energy_above_that_mixture_meV_per_atom": 101}, "structure": {"cell": {"a": 12.43, "b": 4.637, "c": 8.043, "beta": 111.8}, "sites": [["Cu", "4a", 0, 0, 0], ["S", "8f", 0.1296, 0.4165, 0.3261], ["O", "4e", 0, 0.5991, 0.25], ["O", "8f", 0.1211, 0.2383, 0.4763], ["O", "8f", 0.1217, 0.2245, 0.1729]], "relaxed_in": "r²SCAN+rVV10", "before_relaxation": {"source": "a calculated one from the Open Quantum Materials Database", "space_group": "C2/c", "cell": {"a": 12.005, "b": 4.779, "c": 7.836, "beta": 111.75}, "sites": [["Cu", "4a", 0, 0, 0], ["S", "8f", 0.1337, 0.4172, 0.3262], ["O", "4e", 0, 0.6, 0.25], ["O", "8f", 0.124, 0.2406, 0.4787], ["O", "8f", 0.1275, 0.2383, 0.1663]]}}, "notes_on_the_results": {"notes": ["Through its 6 O, Cu shares corners with 2 Cu (Cu–O–Cu 94°) and 8 S. Through its 3 O, S shares corners with 4 Cu and 1 S (S–O–S 121°).", "The strongest bonds, judged by their lengths, form chains, and the shortest contact between those is Cu–O at 2.74 Å."]}, "run_times": {"relaxation_and_ground_state": ["The learned potential PET-MAD, first guess at the structure, which DFT may not use (16 atoms): 13 s on 4 vCPUs (AMD EPYC).", "r²SCAN+rVV10 single point, 2 runs (16 atoms): 16 s (36 k-points, spin-polarised) and 16 s (100 k-points, light settings) on 4 vCPUs (AMD EPYC).", "r²SCAN+rVV10 single point, 11 runs (spin-polarised): from 7 s (16 atoms, 108 k-points, light settings) to 20 s (32 atoms, 54 k-points, light settings) on 16 vCPUs (AMD EPYC), summing to 2.2 min.", "r²SCAN+rVV10 relaxation, 4 runs (spin-polarised): from 12 s (16 atoms, 200 k-points, 2 steps) to 34 s (16 atoms, 100 k-points, 12 steps) on 16 vCPUs (AMD EPYC), summing to 1.7 min.", "r²SCAN+rVV10 single point with band energies, 3 runs (32 atoms, 96 k-points, spin-polarised): from 25 s (bands at 30 k-points) to 38 s (bands at 58 k-points) on 16 vCPUs (AMD EPYC), summing to 97 s.", "Together these used 90 vCPU-minutes."]}}